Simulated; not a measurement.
{"formula": "TiNb2C2", "space_group": "C2/c", "property": "plasma frequency and Fermi velocity", "method": {"name": "r²SCAN", "program": "The DFT code and BoltzTraP2 26.3.1", "known_error": "In our tests on 28 metals, its plasma frequencies missed the measured ones by 13% in the median and were mostly too high, most of all in the magnets Fe and FeSn, at 1.7 and 2.6 times the measured."}, "notes": ["BoltzTraP2 interpolated the bands from 11263 irreducible k-points. The sums over the Fermi surface are at 300 K, without spin–orbit coupling. The plasma frequency is Drude's, unscreened. All electrons are taken to have one mean free path λ, which isn't calculated. Correlations that make electrons heavier are left out."], "values": {"plasma_frequency_eV": 3.63, "rms_fermi_velocity_1e5_m_per_s": 3.1, "resistivity_times_mean_free_path_1e-16_ohm_m2": 13.2, "lowest_plasma_frequency_eV": 2.55, "highest_plasma_frequency_eV": 4.78, "resistivity_times_mean_free_path_along_best_axis_1e-16_ohm_m2": 8.65, "resistivity_times_mean_free_path_along_worst_axis_1e-16_ohm_m2": 24.6}, "structure": {"cell": {"a": 5.373, "b": 9.43, "c": 5.378, "beta": 109.03}, "sites": [["Ti", "4e", 0, 0.0684, 0.25], ["Nb", "4e", 0, 0.4308, 0.25], ["Nb", "4e", 0, 0.7517, 0.25], ["C", "8f", 0.2457, 0.0829, 0.0015]], "relaxed_in": "r²SCAN", "starting_structure": "a calculated one from the Alexandria database"}, "ground_state": {"method": "r²SCAN", "program": "dft", "energy_above_hull_meV_per_atom": 53, "magnetic_order": "none"}, "notes_on_the_results": {"notes": ["The plasma frequency is 4.78 eV along [101], 3.17 along [10−1] and 2.55 along b, with a root mean square of 3.63. On their own k-mesh, these sums have 0.67 states per eV and atom at the Fermi level.", "The resistivity times λ is 8.65 × 10⁻¹⁶ Ω m² at 2° from [101], 13.9 at 2° from [10−1] and 24.6 along b, with a harmonic mean of 13.2."]}, "run_times": {"this_property": ["r²SCAN single point with band energies, 16 runs (10 atoms, 360 k-points): from 8 s (bands at 165 k-points) to 56 s (bands at 1,877 k-points) on 16 vCPUs (AMD EPYC), summing to 6.8 min.", "BoltzTraP2, band interpolation and Boltzmann transport, 3 runs (10 atoms): from 4 s (4 bands, 165 irreducible k-points) to 12 s (6 bands, 1,241 irreducible k-points) on 4 vCPUs (AMD EPYC), summing to 23 s.", "BoltzTraP2, band interpolation and Boltzmann transport, 2 runs (10 atoms, 6 bands): 52 s (4,069 irreducible k-points) and 6.3 min (11,263 irreducible k-points) on 32 vCPUs.", "Together these used 5.7 vCPU-hours."]}}